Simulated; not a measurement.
{"formula": "Sr7H12Cl2", "space_group": "P-6", "property": "dielectric response", "method": {"name": "r²SCAN perturbation theory, at 0 K", "program": "dft", "known_error": "In our tests against measurements, in r²SCAN, electronic permittivities of main-group and closed-shell compounds were typically 4% too high (65 crystals), and static ones under 20 were 4% off (85, mostly measured at room temperature)."}, "notes": ["The indices and the reflectance, at normal incidence, hold well below the gap and above the vibrations, and the polarisability is by Clausius and Mossotti's relation. A single permittivity is a mean over directions, and the single index and the reflectance follow from the mean electronic permittivity. The principal indices are listed lowest first, and the birefringence is their spread.", "Tensors have x along a and y in the plane of a and b, and a Born tensor is that of the atom at its site's listed position, with a row for each direction of the field. An element's sites are numbered in the structure's order.", "The listed frequencies are harmonic, at Γ and transverse, with each degenerate set given once. Stability away from Γ wasn't calculated.", "The static permittivity is for a cell that keeps its shape, so it leaves out any part from a piezoelectric strain.", "The remaining notes are on the crystal's structure and ground state.", "The gap in r²SCAN is typically 20 to 30% too narrow, by our tests."], "values": {"static_permittivity": 9.13, "electronic_permittivity": 3.62, "ionic_permittivity": 5.51, "refractive_index": 1.9, "principal_refractive_indices": [1.887, 1.91, 1.91], "birefringence": 0.023, "reflectance_below_the_gap": 0.097, "electronic_polarisability_Å3_per_formula_unit": 37.6, "static_permittivity_tensor": [[9.18, 0, 0], [0, 9.18, 0], [0, 0, 9.03]], "electronic_permittivity_tensor": [[3.65, 0, 0], [0, 3.65, 0], [0, 0, 3.56]], "born_charges_e": [{"site": "Sr1", "mean": 1.95, "tensor": [[1.96, 0.09, 0], [-0.09, 1.96, 0], [0, 0, 1.93]]}, {"site": "Sr2", "mean": 2.08, "tensor": [[2.12, 0.02, 0], [0.08, 2.06, 0], [0, 0, 2.05]]}, {"site": "Sr3", "mean": 2.1, "tensor": [[2.06, -0.05, 0], [-0.05, 2.12, 0], [0, 0, 2.11]]}, {"site": "H1", "mean": -0.96, "tensor": [[-0.98, -0.04, 0], [-0.03, -0.98, 0], [0, 0, -0.93]]}, {"site": "H2", "mean": -0.99, "tensor": [[-1.02, -0.02, 0], [-0.04, -1.03, 0], [0, 0, -0.93]]}, {"site": "H3", "mean": -0.97, "tensor": [[-0.95, 0.01, 0], [0, -1.0, 0], [0, 0, -0.94]]}, {"site": "H4", "mean": -1.01, "tensor": [[-1.02, -0.02, 0], [0, -0.95, 0], [0, 0, -1.06]]}, {"site": "Cl1", "mean": -1.34, "tensor": [[-1.31, 0, 0], [0, -1.31, 0], [0, 0, -1.4]]}, {"site": "Cl2", "mean": -1.33, "tensor": [[-1.29, 0.02, 0], [-0.02, -1.29, 0], [0, 0, -1.41]]}], "infrared_active_frequencies_cm-1": [73, 95, 107, 109, 133, 140, 140, 153, 155, 171, 563, 589, 717, 765, 799, 833, 863, 897, 910, 930, 974, 1037], "permittivity_that_each_adds": [0.02, 0.07, 0.04, 0.04, 0.03, 0.16, 0.84, 0.31, 0.27, 0.04, 1.0, 0.98, 0.85, 0.16, 0.34, 0.02, 0.15, 0.03, 0.01, 0.11, 0.02, 0.04], "other_optical_frequencies_cm-1": [85, 88, 100, 105, 150, 160, 611, 668, 706, 755, 764, 835, 857, 875, 919, 922, 1014, 1084], "highest_polar_longitudinal_frequency_cm-1": 1080}, "structure": {"cell": {"a": 9.962, "c": 3.933}, "sites": [["Sr", "1a", 0, 0, 0], ["Sr", "3j", 0.4123, 0.1077, 0], ["Sr", "3k", 0.1172, 0.7174, 0.5], ["H", "3j", 0.1188, 0.2766, 0], ["H", "3j", 0.4248, 0.3652, 0], ["H", "3k", 0.0489, 0.4396, 0.5], ["H", "3k", 0.2161, 0.113, 0.5], ["Cl", "1c", "1/3", "2/3", 0], ["Cl", "1f", "2/3", "1/3", 0.5]], "relaxed_in": "r²SCAN", "starting_structure": "a calculated one from the Materials Project"}, "ground_state": {"method": "r²SCAN", "program": "dft", "energy_above_hull_meV_per_atom": 0, "magnetic_order": "none"}, "notes_on_the_results": {"notes": ["Of the 5.51 that the ions add to the mean permittivity, 1.00 comes from the vibration at 563 cm⁻¹ (kinetic energy 99% H), 0.98 from that at 589 cm⁻¹ (99% H) and 0.85 from that at 717 cm⁻¹ (99% H). The lowest vibration that adds 0.1 or more is at 140 cm⁻¹ (83% Cl and 17% Sr), and adds 0.16. The polar vibrations' mean frequency, weighted by what each adds and taken over inverse squares, is 240 cm⁻¹. That leaves out those under 107 cm⁻¹, which together add only 0.08.", "The lowest optical vibration's kinetic energy is 97% Sr, and the highest one's 100% H."]}, "run_times": {"this_property": ["r²SCAN DFPT Γ-point phonons, permittivity and Born charges with their ground state (21 atoms, 54 k-points, further k-points of its own for the field's response): 53 s on 16 vCPUs (AMD EPYC)."]}}